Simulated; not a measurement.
{"formula": "C16H20N10O8Zn", "space_group": "P-1", "property": "electric field gradients and quadrupole couplings", "method": {"name": "r²SCAN+rVV10", "program": "dft", "known_error": "In our tests on 74 crystals, 83 quadrupole couplings of various elements lay typically 10% from the measured ones, and within 25% four times in five, though small ones can be far off."}, "notes": ["The gradients are for atoms at rest. Vzz is the tensor's principal value of largest size. A coupling is the size of eQVzz/h, for the isotope's tabulated quadrupole moment Q (Stone, IAEA, INDC(NDS)-0833, 2021). A site's number counts its element's sites in the structure's order.", "Our tests had no ²H, and no ¹⁴N in a molecule. Where water or a CH₃, NH₃ or NH₄ group turns, a measured coupling is an average, and can be far smaller.", "The remaining notes are on the crystal's structure and ground state.", "The gap in r²SCAN+rVV10 is typically 20 to 30% too narrow, by our tests."], "caution": "Some of these results are doubtful; see the notes after them.", "values": {"sites": {"Zn": {"Vzz_1e21_V_per_m2": 2.15, "asymmetry": 0.4, "isotope": "67Zn", "quadrupole_coupling_size_MHz": 6.33, "highest_NQR_line_MHz": 1.84}, "C1": {"Vzz_1e21_V_per_m2": 3.36, "asymmetry": 0.76}, "C2": {"Vzz_1e21_V_per_m2": 3.05, "asymmetry": 0.66}, "C3": {"Vzz_1e21_V_per_m2": 3.14, "asymmetry": 0.02}, "C4": {"Vzz_1e21_V_per_m2": 3.56, "asymmetry": 0.24}, "C5": {"Vzz_1e21_V_per_m2": 2.11, "asymmetry": 0.78}, "C6": {"Vzz_1e21_V_per_m2": 3.95, "asymmetry": 0.17}, "C7": {"Vzz_1e21_V_per_m2": -1.73, "asymmetry": 0.55}, "C8": {"Vzz_1e21_V_per_m2": 3.93, "asymmetry": 0.24}, "O1": {"Vzz_1e21_V_per_m2": -13.0, "asymmetry": 0.35, "isotope": "17O", "quadrupole_coupling_size_MHz": 8.06, "highest_NQR_line_MHz": 2.36}, "O2": {"Vzz_1e21_V_per_m2": 10.9, "asymmetry": 0.97, "isotope": "17O", "quadrupole_coupling_size_MHz": 6.74, "highest_NQR_line_MHz": 1.79}, "O3": {"Vzz_1e21_V_per_m2": -11.2, "asymmetry": 0.88, "isotope": "17O", "quadrupole_coupling_size_MHz": 6.94, "highest_NQR_line_MHz": 1.87}, "O4": {"Vzz_1e21_V_per_m2": -12.0, "asymmetry": 0.86, "isotope": "17O", "quadrupole_coupling_size_MHz": 7.42, "highest_NQR_line_MHz": 2.01}, "N1": {"Vzz_1e21_V_per_m2": -7.65, "asymmetry": 0.24, "Vzz_axis": "at 60° to its shortest bond (to C)", "isotope": "14N", "quadrupole_coupling_size_MHz": 3.78, "highest_NQR_line_MHz": 3.06}, "N2": {"Vzz_1e21_V_per_m2": -9.0, "asymmetry": 0.56, "Vzz_axis": "at 67° to its shortest bond (to N)", "isotope": "14N", "quadrupole_coupling_size_MHz": 4.45, "highest_NQR_line_MHz": 3.95}, "N3": {"Vzz_1e21_V_per_m2": -5.43, "asymmetry": 0.8, "Vzz_axis": "at 88° to its shortest bond (to N)", "isotope": "14N", "quadrupole_coupling_size_MHz": 2.68, "highest_NQR_line_MHz": 2.55}, "N4": {"Vzz_1e21_V_per_m2": -8.47, "asymmetry": 0.42, "Vzz_axis": "at 65° to its shortest bond (to N)", "isotope": "14N", "quadrupole_coupling_size_MHz": 4.18, "highest_NQR_line_MHz": 3.58}, "N5": {"Vzz_1e21_V_per_m2": -8.93, "asymmetry": 0.56, "Vzz_axis": "at 47° to its shortest bond (to N)", "isotope": "14N", "quadrupole_coupling_size_MHz": 4.41, "highest_NQR_line_MHz": 3.93}, "H1": {"Vzz_1e21_V_per_m2": 2.78, "asymmetry": 0.08, "isotope": "2H", "quadrupole_coupling_size_MHz": 0.192, "highest_NQR_line_MHz": 0.147}, "H2": {"Vzz_1e21_V_per_m2": 2.78, "asymmetry": 0.07, "isotope": "2H", "quadrupole_coupling_size_MHz": 0.192, "highest_NQR_line_MHz": 0.148}, "H3": {"Vzz_1e21_V_per_m2": 2.81, "asymmetry": 0.05, "isotope": "2H", "quadrupole_coupling_size_MHz": 0.194, "highest_NQR_line_MHz": 0.148}, "H4": {"Vzz_1e21_V_per_m2": 3.3, "asymmetry": 0.1, "isotope": "2H", "quadrupole_coupling_size_MHz": 0.228, "highest_NQR_line_MHz": 0.177}, "H5": {"Vzz_1e21_V_per_m2": 2.67, "asymmetry": 0.05, "isotope": "2H", "quadrupole_coupling_size_MHz": 0.185, "highest_NQR_line_MHz": 0.141}, "H6": {"Vzz_1e21_V_per_m2": 2.65, "asymmetry": 0.11, "isotope": "2H", "quadrupole_coupling_size_MHz": 0.183, "highest_NQR_line_MHz": 0.142}, "H7": {"Vzz_1e21_V_per_m2": 3.34, "asymmetry": 0.12, "isotope": "2H", "quadrupole_coupling_size_MHz": 0.231, "highest_NQR_line_MHz": 0.18}, "H8": {"Vzz_1e21_V_per_m2": 3.31, "asymmetry": 0.1, "isotope": "2H", "quadrupole_coupling_size_MHz": 0.229, "highest_NQR_line_MHz": 0.178}, "H9": {"Vzz_1e21_V_per_m2": 2.69, "asymmetry": 0.08, "isotope": "2H", "quadrupole_coupling_size_MHz": 0.186, "highest_NQR_line_MHz": 0.143}, "H10": {"Vzz_1e21_V_per_m2": 2.61, "asymmetry": 0.09, "isotope": "2H", "quadrupole_coupling_size_MHz": 0.181, "highest_NQR_line_MHz": 0.139}}}, "structure": {"cell": {"a": 6.883, "b": 9.172, "c": 10.194, "alpha": 66.81, "beta": 76.25, "gamma": 81.66}, "sites": [["Zn", "1a", 0, 0, 0], ["C", "2i", 0.1013, 0.8079, 0.8007], ["C", "2i", 0.1643, 0.0715, 0.6736], ["C", "2i", 0.1655, 0.7733, 0.6759], ["C", "2i", 0.1815, 0.664, 0.1529], ["C", "2i", 0.232, 0.0476, 0.543], ["C", "2i", 0.2331, 0.8943, 0.545], ["C", "2i", 0.2966, 0.1809, 0.4088], ["C", "2i", 0.3786, 0.5752, 0.1935], ["O", "2i", 0.0347, 0.5896, 0.1709], ["O", "2i", 0.194, 0.8137, 0.0996], ["O", "2i", 0.2187, 0.1602, 0.9447], ["O", "2i", 0.4484, 0.8961, 0.216], ["N", "2i", 0.1014, 0.9544, 0.7997], ["N", "2i", 0.2932, 0.3302, 0.3999], ["N", "2i", 0.3639, 0.4055, 0.2599], ["N", "2i", 0.3667, 0.1701, 0.277], ["N", "2i", 0.408, 0.3135, 0.1836], ["H", "2i", 0.0466, 0.7161, 0.9047], ["H", "2i", 0.1609, 0.1889, 0.6764], ["H", "2i", 0.1584, 0.6531, 0.6829], ["H", "2i", 0.1571, 0.2635, 0.8904], ["H", "2i", 0.2856, 0.8712, 0.4455], ["H", "2i", 0.3443, 0.1374, 0.8812], ["H", "2i", 0.3496, 0.8858, 0.1651], ["H", "2i", 0.423, 1.0022, 0.2208], ["H", "2i", 0.4229, 0.6151, 0.269], ["H", "2i", 0.4934, 0.6021, 0.0941]], "relaxed_in": "r²SCAN+rVV10", "starting_structure": "a measured one from the Crystallography Open Database"}, "ground_state": {"method": "r²SCAN+rVV10", "program": "dft", "energy_above_hull_meV_per_atom": 223, "magnetic_order": "none"}, "notes_on_the_results": {"notes": ["By Löwdin's projections, N2's p orbital along the axis of Vzz holds 1.55 electrons, and the two across it 1.10 each on average; N4's p orbital along the axis of Vzz holds 1.51 electrons, and the two across it 1.12 each on average; N5's p orbital along the axis of Vzz holds 1.47 electrons, and the two across it 1.05 each on average. These counts move charge from anions to cations, so they compare only between sites with like neighbours, and to about 0.03 electron. In our tests such counts followed large changes of a gradient, but not always those of about 10%.", "Where the asymmetry is near 1, Vzz's sign and axis say little.", "The remaining notes are on the crystal's structure and ground state.", "Its volume ends 6% smaller than in the measured structure from which it began. The calculation leaves out thermal and zero-point expansion."]}, "run_times": {"this_property": ["r²SCAN+rVV10 single point with electric field gradients (55 atoms, 72 k-points): 27 s on 16 vCPUs (AMD EPYC).", "r²SCAN+rVV10 single point (55 atoms, 72 k-points): 37 s on 16 vCPUs (AMD EPYC).", "Together these used 17 vCPU-minutes."]}}